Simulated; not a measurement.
{"formula": "C6H16Ag2Br4N2", "space_group": "P2_1/c", "property": "band gap under pressure", "method": {"name": "r²SCAN+rVV10, from cells of slightly less and more volume with the shape and atoms relaxed, at 0 K", "program": "dft", "known_error": "In our tests of r²SCAN on nine mostly stiff crystals without moments, the gap's dE/d ln V was on average 1.0 eV from the measured one and its dE/dP 7 meV per GPa, though a soft crystal's error per GPa can be many times that."}, "notes": ["Its molecules, chains or layers are only weakly bound to one another, so the modulus, and any slope per GPa, is rough.", "The remaining notes are on the crystal's structure and ground state.", "r²SCAN+rVV10 puts Cu's and Ag's filled d levels too high, so such a compound's gap is typically 0.6 to 1.1 eV too narrow, and can close."], "caution": "Some of these results are doubtful; see the notes after them.", "values": {"gap_slope_with_pressure_meV_per_GPa": 12.8, "gap_slope_with_log_volume_eV": -0.21, "least_direct_gap_slope_with_log_volume_eV": -0.28, "hydrostatic_bulk_modulus_GPa": 16.0}, "structure": {"cell": {"a": 7.755, "b": 7.99, "c": 12.846, "beta": 118.58}, "sites": [["Ag", "4e", 0.0133, 0.0318, 0.3928], ["C", "4e", 0.2554, 0.063, 0.108], ["C", "4e", 0.4145, 0.0044, 0.0804], ["C", "4e", 0.4692, 0.6498, 0.4297], ["N", "4e", 0.3227, 0.5912, 0.4656], ["H", "4e", 0.1511, 0.1445, 0.0377], ["H", "4e", 0.1779, 0.5435, 0.6196], ["H", "4e", 0.2166, 0.5174, 0.3993], ["H", "4e", 0.2559, 0.6962, 0.4773], ["H", "4e", 0.3203, 0.1337, 0.1905], ["H", "4e", 0.3894, 0.7124, 0.3442], ["H", "4e", 0.4362, 0.2409, 0.0042], ["H", "4e", 0.487, 0.0843, 0.8525], ["Br", "4e", 0.0531, 0.2067, 0.7747], ["Br", "4e", 0.3266, 0.5574, 0.0964]], "relaxed_in": "r²SCAN+rVV10", "starting_structure": "a measured one from the Crystallography Open Database"}, "ground_state": {"method": "r²SCAN+rVV10", "program": "dft", "energy_above_hull_meV_per_atom": 76, "band_gap_eV": 3.15, "magnetic_order": "none"}, "notes_on_the_results": {"notes": ["With 2% less and more volume (steps of 0.02 in ln V), and the shape and atoms relaxed, the pressure changes by +0.34 and −0.30 GPa, which is a bulk modulus of 16.0 GPa. Each 1% of volume changes a by 0.67%, b by 0.21% and c by 0.12%, and the angles too.", "The r²SCAN+rVV10 gap changes by +5 meV when squeezed and by −4 meV when stretched, so dE/d ln V is −0.21 eV and dE/dP is 12.8 meV per GPa.", "The least direct gap changes by +6 meV when squeezed and by −5 meV when stretched, so its dE/d ln V is −0.28 eV and its dE/dP is 17.3 meV per GPa.", "A slope of under 1 eV in the volume is within the method's error, so even its sign is unsure."]}, "run_times": {"this_property": ["r²SCAN+rVV10 relaxation in a fixed cell, 9 runs (60 atoms, 60 k-points): from 25 s (1 step) to 1.7 min (7 steps) on 16 vCPUs, summing to 7.0 min.", "r²SCAN+rVV10 single point with band energies, 3 runs (60 atoms, 18 k-points): from 14 s to 24 s (both of those: bands at 37 k-points) on 16 vCPUs (AMD EPYC), summing to 61 s.", "Together these used 2.1 vCPU-hours."]}}